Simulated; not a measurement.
{"material": "Fm-3m ZrC(100) on P4/mmm SrNb₄O₆(001)", "family": "joints between two conductors", "design": {"substrate": "SrNb4O6", "film": "ZrC", "fit": 1}, "method": "One abrupt interface between two stoichiometric slabs in vacuum, at 0 K, with the film strained to the substrate. Indices are on the axes of each space group's standard setting. Each crystal was relaxed beforehand in r²SCAN+rVV10 in VASP. The learned potential PET-MAD ranked its faces and endings, and with D3 chose the arrangement, and but for magnetic metals and some other magnets set the film's thinning and inner displacements and each slab's far face, which DFT holds as they are. r²SCAN+rVV10 in our DFT code (PAW, 480 eV, dipole correction) relaxed up to 6 Å on each side of the interface, and the same atoms of each slab alone, for up to three pairs of endings. The values are those of the pair with the highest work of separation less the cost of its two cuts, which is the potential's less what the bare slabs gain in DFT.", "check_against_measurements": {"summary": "The works were compared with published values for 30 pairs. The 6 pairs of solid elements, whose values rest on estimated surface energies, were 0.27 J/m² off (root mean square), but the 24 of a metal on a carbide, nitride or boride, mostly measured as liquid drops and then raised by 28% (the median by which the solid metals' calculated surface energies exceed their liquids' measured surface tensions), were 1.3 J/m² too high on average, and their differences hardly beat predicting none (1.15 against 1.26 J/m²). The work functions of 41 faces, nearly all of elements, were 0.31 eV off, and 0.11 eV too low on average. Works between other compounds, and the distance, are unchecked. About a fifth of the library was added after this comparison: most of its magnets, ordered alloys and semimetals, every crystal of over 24 atoms, and those with Pr, Nd or a noble gas.", "properties": {"work of separation": {"bar": "missed, with an error in a change of 1.18 J/m², against a bar of 0.45 and 1.44 for predicting no change", "least_change_taken_as_resolved": "1.45 J/m²"}, "contact potential": {"bar": "missed, with an error in a change of 0.41 eV, against a bar of 0.30 and 0.82 for predicting no change", "least_change_taken_as_resolved": "0.45 eV"}}}, "warnings": ["Nothing tests how far the two crystals would react in time, or whether this interface could be grown. Other faces, endings or oxygen contents can give very different values."], "substrate": {"formula": "SrNb4O6", "space_group": "P4/mmm", "lattice_lengths_A": [4.162, 4.162, 16.19], "face": "(001)", "cells_in_the_ending": 1, "outer_planes_before_relaxing": "SrO, NbO₂ at 2.0 Å", "on_the_relaxed_bare_face": "each element's outermost atom lies at a depth of 0.0 Å for O, 0.3 Å for Sr and 1.9 Å for Nb", "bare_work_function_eV": 1.87}, "film": {"formula": "ZrC", "space_group": "Fm-3m", "lattice_lengths_A": [4.705, 4.705, 4.705], "face": "(100)", "cells_in_the_ending": 1, "outer_planes_before_relaxing": "ZrC, ZrC at 2.4 Å", "on_the_relaxed_bare_face": "each element's outermost atom lies at a depth of 0.0 Å for C and 0.1 Å for Zr", "note": "The lattice lengths are the unstrained crystal's, and the bare levels the strained film's.", "bare_work_function_eV": 4.12}, "fit": "8 cells of ZrC(100) on 5 of SrNb₄O₆(001), with [010] along [120], in 86.6 Å² and 190 atoms; the film is strained by −1.1% and −1.1% in the plane and +0.6% along its normal", "values": {"work_of_separation_J_per_m2": 1.2, "shortest_distance_across_A": 2.6, "contact_potential_eV": 2.26}, "standard_errors": {"work_of_separation_J_per_m2": 0.03, "contact_potential_eV": 0.55, "shortest_distance_across_A": 0.21}, "definitions": {"work_of_separation_J_per_m2": "The energy to part the interface into two relaxed slabs, with the film still strained.", "shortest_distance_across_A": "The shortest distance between an atom of the substrate and one of the film.", "contact_potential_eV": "The film's work function less the substrate's, on the bare faces that join.", "standard_errors": "Rough allowances for tied endings, a field in a slab, charge in r²SCAN's bands or a semimetal's gap on the k-mesh. They aren't statistical, and leave out the method's own error."}, "search": ["the learned potential PET-MAD, with D3's dispersion, relaxed 32 placings of 2 pairs of endings, and has a work of separation of 1.32 J/m² for this one", "SrNb₄O₆ ends, before relaxing and in one cell of its face, in SrO, NbO₂ at 2.0 Å", "ZrC ends, before relaxing and in one cell of its face, in ZrC, ZrC at 2.4 Å"], "other_endings": ["in the same DFT with SrNb₄O₆ ending in NbO₂, Nb₂O at 2.2 Å, which ranks 0.08 J/m² behind: contact potential +1.16 eV and work of separation 1.15 J/m², with a bare work function of 2.96 eV for SrNb₄O₆ and C–Nb nearest across (its joined cell's furthest atom, of Nb, moved 0.30 Å)", "another pair of endings ties with the first, in this ranking or in the potential's alone, so its values could have come first"], "bonding": "shortest distance across 2.60 Å (Zr–O, the film's atom first); contacts within 1.17 times their covalent radii and 0.7 Å of both atoms' shortest: Zr–O 3.5 per nm² at 2.60–2.79 Å, C–Sr 3.5 per nm² at 2.75–2.88 Å, Zr–Sr 5.8 per nm² at 3.13–3.46 Å", "structure": {"cell_A": [[4.162, 8.324, 0.0], [-8.324, 4.162, 0.0], [0.0, 0.0, 40.32]], "symbols": "O O Nb Nb Nb O Nb O O O Nb Nb Nb O O Sr O Nb O O O Sr O O Nb Nb Nb O Nb O O O Nb Nb Nb O O Sr O Nb O O O Sr O O Nb Nb Nb O Nb O O O Nb Nb Nb O O Sr O Nb O O O Sr O O Nb Nb Nb O Nb O O O Nb Nb Nb O O Sr O Nb O O O Sr O O Nb Nb Nb O Nb O O O Nb Nb Nb O O Sr O Nb O O O Sr Zr C Zr C Zr C Zr C Zr C Zr C Zr C Zr C Zr C Zr C Zr C Zr C Zr C Zr C Zr C Zr C Zr C Zr C Zr C Zr C Zr C Zr C Zr C Zr C Zr C Zr C Zr C Zr C Zr C Zr C Zr C Zr C Zr C Zr C Zr C Zr C Zr C Zr C Zr C Zr C", "substrate_atoms": 110, "positions_from_the_learned_potential_A": [[-4.16, 6.24, 7.03], [-2.09, 4.16, 7.03], [-2.08, 6.25, 7.16], [-4.16, 6.24, 9.07], [-2.08, 4.15, 9.07], [-4.16, 4.16, 9.24], [-2.08, 6.24, 11.26], [-4.16, 6.24, 11.26], [-2.08, 4.16, 11.26], [-4.16, 4.16, 13.3], [-4.16, 6.24, 13.39], [-2.08, 4.16, 13.39], [-2.08, 6.24, 15.34], [-4.16, 6.24, 15.52], [-2.08, 4.16, 15.52], [-4.16, 4.16, 17.32], [-1.99, 6.4, 17.47], [-2.05, 6.27, 19.43], [-4.25, 6.3, 19.15], [-1.99, 4.22, 19.19], [-2.64, 6.19, 21.23], [-4.26, 4.23, 21.04], [-4.16, 10.41, 7.03], [-2.09, 8.33, 7.03], [-2.08, 10.41, 7.16], [-4.16, 10.41, 9.07], [-2.08, 8.32, 9.07], [-4.16, 8.32, 9.24], [-2.08, 10.41, 11.26], [-4.16, 10.41, 11.26], [-2.08, 8.32, 11.26], [-4.16, 8.32, 13.3], [-4.16, 10.41, 13.39], [-2.08, 8.32, 13.39], [-2.08, 10.41, 15.34], [-4.16, 10.41, 15.52], [-2.08, 8.32, 15.52], [-4.13, 8.33, 17.29], [-1.99, 10.25, 17.38], [-2.05, 10.4, 19.3], [-4.06, 10.37, 19.19], [-2.03, 8.35, 19.48], [-1.81, 10.57, 21.25], [-4.14, 8.23, 21.04], [-0.0, 2.08, 7.03], [-6.25, 4.16, 7.03], [-6.24, 6.25, 7.16], [-0.0, 2.08, 9.07], [-6.24, 4.15, 9.07], [-8.32, 4.16, 9.24], [-6.24, 6.24, 11.26], [0.0, 2.08, 11.26], [-6.24, 4.16, 11.26], [0.0, 0.0, 13.3], [0.0, 2.08, 13.39], [-6.24, 4.16, 13.39], [-6.24, 6.24, 15.34], [0.0, 2.08, 15.52], [-6.24, 4.16, 15.52], [-0.01, 0.01, 17.3], [-6.45, 6.29, 17.43], [-6.28, 6.24, 19.37], [-0.05, 2.06, 19.46], [-6.25, 4.12, 19.12], [-6.31, 5.8, 21.25], [-3.95, 12.24, 21.09], [-0.0, 6.24, 7.03], [2.08, 4.16, 7.03], [2.08, 6.25, 7.16], [-0.0, 6.24, 9.07], [-6.24, 8.32, 9.07], [0.0, 4.16, 9.24], [2.08, 6.24, 11.26], [0.0, 6.24, 11.26], [2.08, 4.16, 11.26], [0.0, 4.16, 13.3], [0.0, 6.24, 13.39], [2.08, 4.16, 13.39], [2.08, 6.24, 15.34], [0.0, 6.24, 15.52], [2.08, 4.16, 15.52], [0.02, 4.13, 17.28], [1.99, 6.25, 17.54], [2.06, 6.23, 19.51], [-0.0, 6.27, 19.74], [1.99, 4.12, 19.49], [2.73, 6.1, 21.26], [-0.25, 4.04, 21.14], [-4.16, 2.08, 7.03], [2.08, 8.33, 7.03], [-2.08, 2.09, 7.16], [-0.0, 10.41, 9.07], [2.08, 8.32, 9.07], [0.0, 8.32, 9.24], [-2.08, 2.08, 11.26], [0.0, 10.41, 11.26], [2.08, 8.32, 11.26], [0.0, 8.32, 13.3], [0.0, 10.41, 13.39], [2.08, 8.32, 13.39], [-2.08, 2.08, 15.34], [0.0, 10.41, 15.52], [2.08, 8.32, 15.52], [-0.02, 8.33, 17.26], [-2.01, 2.03, 17.44], [-2.06, 2.09, 19.38], [-4.13, 2.07, 19.2], [2.09, 8.35, 19.56], [-2.32, 2.55, 21.24], [0.05, 8.72, 21.14], [0.63, 4.33, 33.21], [-5.61, 7.45, 33.29], [-5.61, 7.45, 30.91], [0.63, 4.33, 30.94], [0.63, 4.33, 28.58], [-5.61, 7.45, 28.58], [-5.58, 7.43, 26.24], [0.64, 4.32, 26.26], [0.66, 4.35, 24.11], [-5.56, 7.51, 23.82], [2.71, 8.49, 33.21], [-3.53, 11.61, 33.29], [-3.53, 11.61, 30.91], [2.71, 8.49, 30.94], [2.72, 8.49, 28.58], [-3.53, 11.61, 28.58], [-3.5, 11.64, 26.21], [2.71, 8.51, 26.22], [2.67, 8.49, 24.03], [-3.57, 11.67, 23.8], [-6.65, 5.37, 33.21], [-4.57, 4.33, 33.29], [-4.57, 4.33, 30.91], [-6.65, 5.37, 30.94], [-6.65, 5.37, 28.58], [-4.57, 4.33, 28.58], [-4.58, 4.32, 26.18], [-6.63, 5.38, 26.15], [-6.62, 5.45, 23.82], [-4.53, 4.32, 23.76], [-3.53, 6.41, 33.21], [-1.45, 5.37, 33.29], [-1.45, 5.37, 30.91], [-3.53, 6.41, 30.94], [-3.53, 6.41, 28.58], [-1.45, 5.37, 28.58], [-1.47, 5.34, 26.26], [-3.52, 6.4, 26.16], [-3.46, 6.39, 23.9], [-1.39, 5.3, 23.88], [-4.57, 9.53, 33.21], [-2.49, 8.49, 33.29], [-2.49, 8.49, 30.91], [-4.57, 9.53, 30.94], [-4.57, 9.53, 28.58], [-2.49, 8.49, 28.58], [-2.5, 8.51, 26.23], [-4.56, 9.54, 26.2], [-4.63, 9.59, 23.98], [-2.52, 8.48, 23.77], [-1.45, 10.57, 33.21], [0.63, 9.53, 33.29], [0.63, 9.53, 30.91], [-1.45, 10.57, 30.94], [-1.45, 10.57, 28.58], [0.63, 9.53, 28.58], [0.6, 9.56, 26.23], [-1.46, 10.58, 26.14], [-1.51, 10.56, 23.78], [0.59, 9.47, 23.81], [-2.49, 3.29, 33.21], [-0.41, 2.25, 33.29], [-0.41, 2.25, 30.91], [-2.49, 3.29, 30.94], [-2.49, 3.29, 28.58], [-0.41, 2.25, 28.58], [-0.39, 2.24, 26.25], [-2.49, 3.27, 26.17], [-2.46, 3.23, 23.89], [-0.37, 2.26, 23.8], [-0.41, 7.45, 33.21], [1.67, 6.41, 33.29], [1.67, 6.41, 30.91], [-0.41, 7.45, 30.94], [-0.41, 7.45, 28.58], [1.68, 6.41, 28.58], [1.68, 6.42, 26.3], [-0.43, 7.45, 26.24], [-0.42, 7.4, 24.06], [1.63, 6.44, 23.98]], "relaxed_positions_A": [[-4.16, 6.24, 7.03], [-2.09, 4.16, 7.03], [-2.08, 6.25, 7.16], [-4.16, 6.24, 9.07], [-2.08, 4.15, 9.07], [-4.16, 4.16, 9.24], [-2.08, 6.24, 11.26], [-4.16, 6.24, 11.26], [-2.08, 4.16, 11.26], [-4.16, 4.16, 13.3], [-4.16, 6.24, 13.39], [-2.08, 4.16, 13.39], [-2.08, 6.24, 15.34], [-4.16, 6.24, 15.52], [-2.08, 4.16, 15.52], [-4.14, 4.16, 17.33], [-1.99, 6.39, 17.47], [-2.05, 6.24, 19.43], [-4.26, 6.27, 19.13], [-2.02, 4.21, 19.18], [-2.65, 6.18, 21.22], [-4.26, 4.21, 21.05], [-4.16, 10.41, 7.03], [-2.09, 8.33, 7.03], [-2.08, 10.41, 7.16], [-4.16, 10.41, 9.07], [-2.08, 8.32, 9.07], [-4.16, 8.32, 9.24], [-2.08, 10.41, 11.26], [-4.16, 10.41, 11.26], [-2.08, 8.32, 11.26], [-4.16, 8.32, 13.3], [-4.16, 10.41, 13.39], [-2.08, 8.32, 13.39], [-2.08, 10.41, 15.34], [-4.16, 10.41, 15.52], [-2.08, 8.32, 15.52], [-4.13, 8.33, 17.29], [-1.99, 10.24, 17.38], [-2.07, 10.38, 19.3], [-4.07, 10.36, 19.19], [-2.05, 8.33, 19.47], [-1.82, 10.58, 21.24], [-4.17, 8.22, 21.05], [-0.0, 2.08, 7.03], [-6.25, 4.16, 7.03], [-6.24, 6.25, 7.16], [-0.0, 2.08, 9.07], [-6.24, 4.15, 9.07], [-8.32, 4.16, 9.24], [-6.24, 6.24, 11.26], [0.0, 2.08, 11.26], [-6.24, 4.16, 11.26], [0.0, 0.0, 13.3], [0.0, 2.08, 13.39], [-6.24, 4.16, 13.39], [-6.24, 6.24, 15.34], [0.0, 2.08, 15.52], [-6.24, 4.16, 15.52], [-0.0, 0.03, 17.3], [-6.46, 6.28, 17.42], [-6.28, 6.22, 19.36], [-0.05, 2.02, 19.44], [-6.25, 4.11, 19.11], [-6.3, 5.82, 21.24], [-3.96, 12.25, 21.1], [-0.0, 6.24, 7.03], [2.08, 4.16, 7.03], [2.08, 6.25, 7.16], [-0.0, 6.24, 9.07], [-6.24, 8.32, 9.07], [0.0, 4.16, 9.24], [2.08, 6.24, 11.26], [0.0, 6.24, 11.26], [2.08, 4.16, 11.26], [0.0, 4.16, 13.3], [0.0, 6.24, 13.39], [2.08, 4.16, 13.39], [2.08, 6.24, 15.34], [0.0, 6.24, 15.52], [2.08, 4.16, 15.52], [0.0, 4.13, 17.26], [2.0, 6.23, 17.52], [2.04, 6.23, 19.5], [-0.01, 6.26, 19.74], [1.98, 4.1, 19.48], [2.69, 6.12, 21.24], [-0.2, 3.97, 21.14], [-4.16, 2.08, 7.03], [2.08, 8.33, 7.03], [-2.08, 2.09, 7.16], [-0.0, 10.41, 9.07], [2.08, 8.32, 9.07], [0.0, 8.32, 9.24], [-2.08, 2.08, 11.26], [0.0, 10.41, 11.26], [2.08, 8.32, 11.26], [0.0, 8.32, 13.3], [0.0, 10.41, 13.39], [2.08, 8.32, 13.39], [-2.08, 2.08, 15.34], [0.0, 10.41, 15.52], [2.08, 8.32, 15.52], [-0.03, 8.34, 17.25], [-2.01, 2.04, 17.43], [-2.08, 2.07, 19.37], [-4.14, 2.06, 19.19], [2.06, 8.34, 19.54], [-2.31, 2.51, 21.23], [0.01, 8.69, 21.14], [0.65, 4.35, 33.24], [-5.59, 7.47, 33.32], [-5.6, 7.47, 30.93], [0.65, 4.35, 30.97], [0.65, 4.35, 28.6], [-5.59, 7.47, 28.6], [-5.57, 7.45, 26.26], [0.66, 4.34, 26.27], [0.67, 4.37, 24.11], [-5.56, 7.52, 23.85], [2.73, 8.51, 33.24], [-3.51, 11.63, 33.32], [-3.51, 11.63, 30.93], [2.73, 8.51, 30.97], [2.73, 8.51, 28.6], [-3.51, 11.63, 28.6], [-3.49, 11.65, 26.24], [2.73, 8.52, 26.23], [2.7, 8.51, 24.05], [-3.56, 11.68, 23.82], [-6.64, 5.39, 33.24], [-4.55, 4.35, 33.32], [-4.56, 4.35, 30.93], [-6.64, 5.39, 30.97], [-6.64, 5.39, 28.6], [-4.55, 4.35, 28.6], [-4.56, 4.34, 26.21], [-6.62, 5.39, 26.18], [-6.61, 5.46, 23.84], [-4.52, 4.33, 23.78], [-3.52, 6.43, 33.24], [-1.43, 5.39, 33.32], [-1.43, 5.39, 30.93], [-3.52, 6.43, 30.97], [-3.51, 6.43, 28.6], [-1.43, 5.39, 28.6], [-1.46, 5.37, 26.28], [-3.51, 6.42, 26.19], [-3.45, 6.41, 23.92], [-1.38, 5.34, 23.91], [-4.56, 9.55, 33.24], [-2.47, 8.51, 33.32], [-2.47, 8.51, 30.93], [-4.56, 9.55, 30.97], [-4.55, 9.55, 28.6], [-2.47, 8.51, 28.6], [-2.48, 8.52, 26.25], [-4.55, 9.56, 26.23], [-4.6, 9.59, 24.01], [-2.5, 8.5, 23.82], [-1.43, 10.59, 33.24], [0.65, 9.55, 33.32], [0.65, 9.55, 30.93], [-1.44, 10.59, 30.97], [-1.43, 10.59, 28.6], [0.65, 9.55, 28.6], [0.62, 9.57, 26.26], [-1.45, 10.6, 26.18], [-1.49, 10.58, 23.82], [0.61, 9.5, 23.85], [-2.48, 3.31, 33.24], [-0.39, 2.26, 33.32], [-0.39, 2.27, 30.93], [-2.48, 3.31, 30.97], [-2.47, 3.31, 28.6], [-0.39, 2.27, 28.6], [-0.38, 2.26, 26.27], [-2.48, 3.29, 26.2], [-2.45, 3.25, 23.91], [-0.36, 2.28, 23.84], [-0.39, 7.47, 33.24], [1.69, 6.43, 33.32], [1.69, 6.43, 30.93], [-0.39, 7.47, 30.97], [-0.39, 7.47, 28.6], [1.69, 6.43, 28.6], [1.7, 6.44, 26.31], [-0.41, 7.47, 26.26], [-0.4, 7.43, 24.09], [1.65, 6.45, 24.01]], "largest_force_eV_per_A": 0.021}, "run_times": ["structure search with the learned potential PET-MAD and D3 (190 atoms): 374 s on 16 vCPUs (AMD EPYC).", "r²SCAN+rVV10 relaxation of a slab in our DFT code, 2 runs (80 to 190 atoms): 66 to 948 s each on 16 vCPUs (Intel Xeon).", "r²SCAN+rVV10 single point of a slab in our DFT code, 2 runs (190 atoms): 341 to 504 s each on 60 vCPUs (AMD EPYC, Intel Xeon).", "r²SCAN+rVV10 relaxation of a slab in our DFT code, 4 runs (110 to 190 atoms): 373 to 4,351 s each on 16 vCPUs (Intel Xeon).", "r²SCAN+rVV10 single point of a slab in our DFT code (110 atoms): 561 s on 16 vCPUs (Intel Xeon).", "r²SCAN+rVV10 single point of a slab in our DFT code, 2 runs (80 to 110 atoms): 78 to 97 s each on 16 vCPUs (AMD EPYC, Intel Xeon)."]}